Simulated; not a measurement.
{"formula": "LuMnGe2", "space_group": "Cmmm", "property": "relaxed structure and formation energy", "method": {"name": "r²SCAN", "program": "dft", "known_error": "On magnetic metals in our tests, it missed measured formation enthalpies by 0.08 eV per atom and volumes by 2% on average. Its competing phases and elements may have used any of our builds. Put on one zero, their energies agreed within 0.13 meV per atom in nine of ten, but about one magnetic run in fifty ended in another state."}, "notes": ["A learned potential took the relaxation's first steps, and DFT finished it. No distortion of lower symmetry was looked for, except any that an order of spins or orbitals brings, so the crystal may be unstable against one.", "The hull is built from a list of measured and predicted phases of these elements, in the same method. Most of those were relaxed by a learned potential and then loosely by DFT, which in a few left the potential's cell as it was.", "In our tests the cohesive energies of 22 transition metals missed by 0.4 eV per atom on average, and a compound carries its elements' errors in proportion.", "The states at the Fermi level are averaged over about 0.1 eV.", "A label such as Lu1 counts that element's sites, in the structure's order.", "The formation energy is relative to hcp Lu (ferromagnetic in r²SCAN, unlike the real metal; the moments lower that metal by about 25 meV per Lu atom), antiferromagnetic δ-Mn (lower in r²SCAN than its usual form) and diamond Ge.", "r²SCAN can give a metal moments that are too large, or that the real one lacks, and can choose the wrong order."], "caution": "Some of these results are doubtful; see the notes after them.", "structure": {"cell": {"a": 5.64, "b": 18.778, "c": 8.094}, "sites": [["Lu", "4i", 0, 0.1385, 0], ["Lu", "8n", 0, 0.4044, 0.2496], ["Mn", "4k", 0, 0, 0.2564], ["Mn", "8m", 0.25, 0.25, 0.2479], ["Ge", "4g", 0.2663, 0, 0], ["Ge", "4h", 0.2822, 0, 0.5], ["Ge", "4i", 0, 0.2982, 0], ["Ge", "4j", 0, 0.2893, 0.5], ["Ge", "8n", 0, 0.1397, 0.347]], "relaxed_in": "r²SCAN", "before_relaxation": {"source": "a calculated one from the Materials Project", "space_group": "Cmmm", "cell": {"a": 5.396, "b": 18.364, "c": 8.198}, "sites": [["Lu", "4i", 0, 0.1406, 0], ["Lu", "8n", 0, 0.4064, 0.2479], ["Mn", "4k", 0, 0, 0.2514], ["Mn", "8m", 0.25, 0.25, 0.2479], ["Ge", "4g", 0.2536, 0, 0], ["Ge", "4h", 0.2543, 0, 0.5], ["Ge", "4i", 0, 0.2973, 0], ["Ge", "4j", 0, 0.2891, 0.5], ["Ge", "8n", 0, 0.1382, 0.3446]]}}, "values": {"formation_energy_eV_per_atom": -0.553, "energy_above_hull_meV_per_atom": 0, "cohesive_energy_eV_per_atom": 4.38, "band_gap_eV": 0.0, "states_at_fermi_level_per_eV_per_atom": 0.34, "unenhanced_sommerfeld_coefficient_mJ_per_K2_per_mol_of_atoms": 0.8, "density_g_per_cm3": 8.72, "volume_Å3_per_atom": 17.86, "magnetic_order": "antiferromagnetic", "kind_of_order_is_decided_in_this_method": true, "net_moment_μB_per_formula_unit": 0.0, "dimensions_of_bonding": 3, "is_polar": false, "nearest_neighbours_Å": {"Ge–Ge": 2.46, "Mn–Ge": 2.53, "Lu–Ge": 2.81}, "neighbours": {"Lu1": "7 Ge (2 at 2.81, 3 at 3.00 and 2 at 3.06 Å), 6 Mn (4 at 3.22 and 2 at 3.33 Å) and 4 Lu at 3.56 Å", "Lu2": "8 Ge at 2.84 to 3.04 Å, 4 Mn (2 at 3.22 and 2 at 3.34 Å) and 3 Lu (2 at 3.56 and 1 at 3.59 Å)", "Mn1": "6 Ge (2 at 2.53, 2 at 2.56 and 2 at 2.72 Å) and 6 Lu (2 at 3.33 and 4 at 3.34 Å)", "Mn2": "6 Ge (2 at 2.59, 2 at 2.61 and 2 at 2.63 Å), 2 Mn at 2.82 Å and 4 Lu at 3.22 Å", "Ge1": "2 Mn at 2.56 Å, 2 Ge at 2.64 and 3.00 Å and 6 Lu (2 at 3.00 and 4 at 3.01 Å)", "Ge2": "1 Ge at 2.46 Å, 2 Mn at 2.53 Å and 4 Lu at 2.97 Å", "Ge3": "4 Mn at 2.61 Å and 5 Lu (2 at 2.84, 1 at 3.00 and 2 at 3.06 Å)", "Ge4": "4 Mn at 2.59 Å, 2 Lu at 2.96 Å and 2 Ge at 3.07 Å", "Ge5": "2 Ge at 2.48 and 3.07 Å, 3 Mn (2 at 2.63 and 1 at 2.72 Å) and 3 Lu (1 at 2.81 and 2 at 3.04 Å)"}, "lowest_mixture_of_other_formulas": [{"formula": "LuMn2Ge2", "space_group": "I4/mmm", "share_of_atoms": 0.625, "formation_energy_eV_per_atom": -0.499, "structure_is_from": "the Materials Project"}, {"formula": "Lu3Ge4", "space_group": "Cmcm", "share_of_atoms": 0.292, "formation_energy_eV_per_atom": -0.763, "structure_is_from": "the Materials Project"}, {"formula": "Ge", "share_of_atoms": 0.083}], "energy_above_that_mixture_meV_per_atom": -18}, "notes_on_the_results": {"notes": ["Another structure of this formula, one built by analogy with a form of LuNiGe₂, in space group Immm, lies 141 meV per atom above the crystal.", "The relaxed crystal is itself among the listed phases, one from the Materials Project, and the Materials Project or the COD lists a sample in its space group.", "Against the structure on which the magnetic orders were first compared, the lowest one's relaxation strains the crystal by up to 1.5% and shifts atoms by up to 0.10 Å."]}, "run_times": {"relaxation_and_ground_state": ["The learned potential PET-OMat, first guess at the structure, which DFT may not use (24 atoms): 7 s on 4 vCPUs (Intel Xeon).", "r²SCAN single point, 2 runs (24 atoms, spin-polarised): 90 s (24 k-points) and 2.3 min (216 k-points) on 4 vCPUs.", "r²SCAN relaxation (24 atoms, 120 k-points, spin-polarised, 9 steps): 3.8 min on 16 vCPUs (Intel Xeon).", "r²SCAN single point, 35 runs (spin-polarised): from 11 s (24 atoms, 72 k-points, light settings) to 2.4 min (48 atoms, 112 k-points) on 16 vCPUs, summing to 26 min.", "r²SCAN relaxation, 4 runs (48 atoms, spin-polarised): from 2.0 min (48 k-points, 6 steps) to 5.0 min (81 k-points, 6 steps) on 16 vCPUs, summing to 12 min.", "r²SCAN single point with band energies (48 atoms, 108 k-points, bands at 82 k-points, spin-polarised): 12 min on 16 vCPUs (Intel Xeon).", "Together these used 15 vCPU-hours."]}}